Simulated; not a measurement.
{"formula": "Ba2Zn2Sb3", "space_group": "C2/m", "property": "Mössbauer parameters", "of": {"nucleus": "121Sb"}, "method": {"name": "r²SCAN+rVV10", "program": "dft", "known_error": "In our tests its isomer shifts missed 16 measured ones by 0.5 mm/s on average, and its quadrupole couplings missed 83 measured ones of various elements, three of them Sb's, by 10% in the median."}, "notes": ["The parameters are for atoms at rest. Velocities are for the γ ray of 37.13 keV. The coupling is eQVzz, for the ground level's tabulated quadrupole moment Q of −543 mb (Stone, IAEA, INDC(NDS)-0833, 2021). A site's number counts its element's sites in the structure's order.", "The isomer shift is against InSb, from the density at the nucleus by a straight line that is fitted to the measured shifts of 16 sites. In our tests that line put InSb itself at +0.47 mm/s, and not at zero. How well it ranks similar crystals hasn't been tested.", "Spin–orbit coupling is left out, which can move the gradients at and beside Sb. In our tests it moved some heavy elements' by next to nothing, and Bi's in Bi₂Se₃ by over half.", "Where the asymmetry is near 1, the signs and Vzz's axis say little."], "caution": "The crystal's structure or ground state is in some doubt; see the notes after the results.", "structure": {"cell": {"a": 17.961, "b": 4.674, "c": 13.042, "beta": 126.85}, "sites": [["Ba", "4i", 0.103, 0, 0.4417], ["Ba", "4i", 0.2388, 0, 0.8443], ["Zn", "4i", 0.0872, 0, 0.1427], ["Zn", "4i", 0.4621, 0, 0.193], ["Sb", "4i", 0.0996, 0, 0.9449], ["Sb", "4i", 0.3552, 0, 0.7163], ["Sb", "4i", 0.4219, 0, 0.3692]], "relaxed_in": "r²SCAN+rVV10", "starting_structure": "a calculated one, made by putting other elements into a structure from the Materials Project or the Crystallography Open Database and relaxing it with the learned potential PET-OMat"}, "values": {"sites": {"Sb1": {"isomer_shift_mm_per_s": 0.95, "quadrupole_coupling_mm_per_s": 4.05, "Vzz_1e21_V_per_m2": -9.24, "asymmetry": 0.33, "Vzz_axis": "at 81° to its shortest bond (to Zn)"}, "Sb2": {"isomer_shift_mm_per_s": 0.8, "quadrupole_coupling_mm_per_s": -3.86, "Vzz_1e21_V_per_m2": 8.81, "asymmetry": 0.96, "Vzz_axis": "along b"}, "Sb3": {"isomer_shift_mm_per_s": 0.43, "quadrupole_coupling_mm_per_s": -17.02, "Vzz_1e21_V_per_m2": 38.8, "asymmetry": 0.67, "Vzz_axis": "towards a neighbouring Sb"}}, "mean_isomer_shift_mm_per_s": 0.73}, "ground_state": {"method": "r²SCAN+rVV10", "program": "dft", "energy_above_hull_meV_per_atom": 20, "magnetic_order": "none"}, "notes_on_the_results": {"notes": ["By Löwdin's projections, Sb1's valence shell holds 1.66 s and 4.29 p electrons, of which the p orbital along the axis of Vzz holds 1.47 electrons, and the two across it 1.41 each on average; Sb2's valence shell holds 1.64 s and 4.21 p electrons, of which the p orbital along the axis of Vzz holds 1.38 electrons, and the two across it 1.42 each on average; Sb3's valence shell holds 1.57 s and 3.80 p electrons, of which the p orbital along the axis of Vzz holds 0.98 electrons, and the two across it 1.41 each on average. These counts move charge from anions to cations, so they compare only between sites with like neighbours, and to about 0.03 electron. In our tests such counts followed large changes of a gradient, but not always those of about 10%. In a few test crystals an s electron was worth about −19 mm/s of shift, and a p electron +1.", "The remaining notes are on the crystal's structure and ground state.", "The ground state's bands, in r²SCAN+rVV10, touch or overlap only slightly, and that functional can close a real gap."]}, "run_times": {"this_property": ["r²SCAN+rVV10 single point with electric field gradients, 2 runs (14 atoms): 27 s (240 k-points) and 36 s (450 k-points) on 16 vCPUs (AMD EPYC).", "r²SCAN+rVV10 single point (14 atoms, 240 k-points): 32 s on 16 vCPUs (AMD EPYC).", "Together these used 25 vCPU-minutes."]}}